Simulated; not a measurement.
{"formula": "Sc2Co2AgZn5", "space_group": "P4/mbm", "property": "electric field gradients and quadrupole couplings", "method": {"name": "r²SCAN", "program": "dft", "known_error": "In our tests on 74 crystals, none a known magnet or with a U, 83 quadrupole couplings lay typically 10% from the measured ones, but small ones can be far off, and in four salts with nearly degenerate d orbitals Fe's Mössbauer splittings were mostly 1.6 to 3 times too large."}, "notes": ["The gradients are for atoms at rest. Vzz is the tensor's principal value of largest size. A coupling is the size of eQVzz/h, for the isotope's tabulated quadrupole moment Q (Stone, IAEA, INDC(NDS)-0833, 2021). A site's number counts its element's sites in the structure's order.", "The gradients are those of the magnetic state, whose order, uneven filling of the orbitals or slight distortion can give a site a gradient or an asymmetry that the structure's symmetry forbids. Where it makes a site's atoms differ, the largest is given. An NQR line leaves out the hyperfine field of that order, which would split it.", "The remaining notes are on the crystal's structure and ground state.", "r²SCAN puts the magnetic metals Cr, Fe and Co too low in energy beside many of their compounds, so one that has been made can seem unstable, most of all where that element is among its competing phases.", "r²SCAN can give a metal moments that are too large, or that the real one lacks, and can choose the wrong order."], "caution": "Some of these results are doubtful; see the notes after them.", "values": {"sites": {"Sc": {"Vzz_1e21_V_per_m2": -4.35, "asymmetry": 0.36, "Vzz_axis": "at right angles to c (towards a neighbouring Co)", "isotope": "45Sc", "quadrupole_coupling_size_MHz": 23.2, "highest_NQR_line_MHz": 4.9}, "Co": {"Vzz_1e21_V_per_m2": 2.3, "asymmetry": 0.08, "isotope": "59Co", "quadrupole_coupling_size_MHz": 23.4, "highest_NQR_line_MHz": 5.0}, "Ag": {"Vzz_1e21_V_per_m2": 0.99, "asymmetry": 0.0}, "Zn1": {"Vzz_1e21_V_per_m2": -7.6, "asymmetry": 0.55, "isotope": "67Zn", "quadrupole_coupling_size_MHz": 22.4, "highest_NQR_line_MHz": 6.39}, "Zn2": {"Vzz_1e21_V_per_m2": -4.12, "asymmetry": 0.2, "isotope": "67Zn", "quadrupole_coupling_size_MHz": 12.1, "highest_NQR_line_MHz": 3.61}}}, "structure": {"cell": {"a": 8.633, "c": 4.078}, "sites": [["Sc", "4g", 0.1735, 0.6735, 0], ["Co", "4g", 0.3824, 0.8824, 0], ["Ag", "2a", 0, 0, 0], ["Zn", "2c", 0, 0.5, 0.5], ["Zn", "8j", 0.0694, 0.2102, 0.5]], "relaxed_in": "r²SCAN", "starting_structure": "a calculated one from the Alexandria database"}, "ground_state": {"method": "r²SCAN", "program": "dft", "energy_above_hull_meV_per_atom": 94, "magnetic_order": "antiferromagnetic"}, "notes_on_the_results": {"notes": ["At Co, Ag, Zn1 and Zn2, a coarser mesh of k-points may change the gradient by up to a quarter, or by 0.04 × 10²¹ V/m² where it is small."]}, "run_times": {"this_property": ["r²SCAN single point with electric field gradients, 2 runs (40 atoms, spin-polarised): 89 s (5×5×5 k-mesh) and 3.1 min (180 k-points) on 16 vCPUs (Intel Xeon)."]}}